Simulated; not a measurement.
{"formula": "Mn2ThO6", "space_group": "C2/m", "property": "magnetic ground state among collinear orders", "method": {"name": "r²SCAN+U (U = 1.7 eV on Mn)", "program": "dft", "known_error": "On oxides and halides with a U in our tests, it told rightly whether a magnet has a net moment or is an antiferromagnet in 158 of 184, missed measured ordered moments by 0.3 μB on average, and gave an order to 10 of 11 that really have none. Its competing phases and elements may have used any of our builds. Put on one zero, their energies agreed within 0.13 meV per atom in nine of ten, but about one magnetic run in fifty ended in another state."}, "notes": ["The moments are spins alone, and a site's is that within a sphere whose radius is about 0.4 of its atom's shortest bond.", "A label such as O2 counts that element's sites, in the structure's order.", "The values with spin–orbit coupling rest on a further run, with no atom moved and the spins started along c. All the others leave it out.", "In our tests on oxides, the gap in r²SCAN with a U missed measured ones by 0.5 eV on average, and was about as often too wide as too narrow."], "caution": "Some of these results are doubtful; see the notes after them.", "structure": {"cell": {"a": 9.475, "b": 3.787, "c": 7.006, "beta": 118.75}, "sites": [["Mn", "4i", 0.1714, 0, 0.585], ["Th", "2a", 0, 0, 0], ["O", "4i", 0.0227, 0, 0.6834], ["O", "4i", 0.289, 0, 0.4208], ["O", "4i", 0.3395, 0, 0.8693]], "relaxed_in": "r²SCAN+U (U = 1.7 eV on Mn)", "starting_structure": "a calculated one from the Open Quantum Materials Database"}, "values": {"magnetic_order": "antiferromagnetic", "kind_of_order_is_decided_in_this_method": true, "net_moment_μB_per_formula_unit": 0.0, "site_moments_μB": {"Mn": [2.57, -2.57], "O2": [0.04, -0.04]}, "with_spin_orbit": {"sizes_of_spin_moments_μB": {"Mn": 2.57}}, "without_it_on_the_same_k_points": {"sizes_of_spin_moments_μB": {"Mn": 2.57}}, "list_of_orders": [{"order": "the ground state's order (spins opposed in all of the Mn–Mn pairs at 2.86 Å, none at 2.99 Å, none at 3.79 Å and none at 5.60 Å)", "energy_meV_per_magnetic_atom": -9.7}, {"order": "spins opposed in all of the Mn–Mn pairs at 2.86 Å, none at 2.99 Å, none at 3.79 Å and all at 5.60 Å", "energy_meV_per_magnetic_atom": -9.4}, {"order": "spins opposed in all of the Mn–Mn pairs at 2.86 Å, all at 2.99 Å, none at 3.79 Å and all at 5.60 Å", "energy_meV_per_magnetic_atom": -4.7}, {"order": "spins opposed in all of the Mn–Mn pairs at 2.86 Å, all at 2.99 Å, none at 3.79 Å and none at 5.60 Å", "energy_meV_per_magnetic_atom": -4.1}, {"order": "parallel spins", "energy_meV_per_magnetic_atom": 0}, {"order": "spins opposed in all of the Mn–Mn pairs at 2.86 Å, half at 2.99 Å, all at 3.79 Å and half at 5.60 Å", "energy_meV_per_magnetic_atom": 24}]}, "ground_state": {"method": "r²SCAN+U", "program": "dft", "energy_above_hull_meV_per_atom": 72}, "notes_on_the_results": {"notes": ["By their coarse meshes of k-points, the list's energies can be several meV off.", "The crystal lies 72 meV per atom above another structure of this formula, one from our own calculations in space group P-31m.", "Spins are opposed in all of the Mn–Mn pairs at 2.87 Å and in none at 2.99 Å. The spins form alternating (101) layers, 2.0 Å apart. The pairs that O bridges at over 140° are Mn–O–Mn at 3.79 Å (156°), all parallel.", "This is the lowest state found from 13 collinear starts. The list's distances and energies, per Mn, are from rougher runs with fewer k-points, on the structure relaxed from parallel spins. With the two compared states relaxed and with the full k-points, this state lies 10.8 meV per Mn below parallel spins. The list leaves out further states, from −0.2 up."]}}